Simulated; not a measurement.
{"formula": "EuAu", "space_group": "Pnma", "property": "electric field gradients and quadrupole couplings", "method": {"name": "r²SCAN", "program": "dft", "known_error": "These runs use the DFT code's usual PAW data, as the ground state did."}, "notes": ["The gradients are for atoms at rest. Vzz is the tensor's principal value of largest size. A coupling is the size of eQVzz/h, for the isotope's tabulated quadrupole moment Q (Stone, IAEA, INDC(NDS)-0833, 2021).", "Spin–orbit coupling is left out, which can move the gradients at and beside Eu and Au. In our tests it moved some heavy elements' by next to nothing, and Bi's in Bi₂Se₃ by over half.", "We haven't compared a gradient at Eu with measurement, so the known error doesn't cover it.", "The gradients are those of the magnetic state, whose order, uneven filling of the orbitals or slight distortion can give a site a gradient or an asymmetry that the structure's symmetry forbids. Where it makes a site's atoms differ, the largest is given. An NQR line leaves out the hyperfine field of that order, which would split it.", "The remaining notes are on the crystal's structure and ground state.", "r²SCAN puts Eu's filled 4f levels too high, which narrows the gap of a compound of divalent Eu or closes it, and its volume can be 5% too small.", "r²SCAN can choose the wrong magnetic order in a metal."], "caution": "Some of these results are doubtful; see the notes after them.", "structure": {"cell": {"a": 7.697, "b": 4.707, "c": 5.986}, "sites": [["Eu", "4c", 0.1826, 0.25, 0.1392], ["Au", "4c", 0.0402, 0.25, 0.6433]], "relaxed_in": "r²SCAN", "starting_structure": "a calculated one from the Materials Project"}, "values": {"sites": {"Eu": {"Vzz_1e21_V_per_m2": 6.08, "asymmetry": 0.79, "isotope": "151Eu", "quadrupole_coupling_size_MHz": 133, "highest_NQR_line_MHz": 36.3}, "Au": {"Vzz_1e21_V_per_m2": 12.8, "asymmetry": 0.74, "Vzz_axis": "at 88° to its shortest bond (to Au)", "isotope": "197Au", "quadrupole_coupling_size_MHz": 169, "highest_NQR_line_MHz": 92.0}}}, "ground_state": {"method": "r²SCAN", "program": "dft", "energy_above_hull_meV_per_atom": 0, "magnetic_order": "ferromagnetic"}, "notes_on_the_results": {"notes": ["By Löwdin's projections in the DFT code, Au's d orbitals hold 9.64 electrons, and dxy + dx²−y² − (dxz + dyz)/2 − dz² is −0.01, with z along the axis of Vzz. These counts move charge from anions to cations, so they compare only between sites with like neighbours, and to about 0.03 electron. A positive imbalance makes Vzz more positive, but uneven p orbitals, which aren't counted, often outweigh it.", "The gradient at Au is less sure than the known error says. Those of linear gold(I) were 11 to 38% too small, and those of square-planar gold(III) up to 1.9 mm/s off, most of all where the measured one is near zero.", "At Eu, a coarser mesh of k-points may change the gradient by up to a quarter, or by 0.04 × 10²¹ V/m² where it is small.", "The remaining notes are on the crystal's structure and ground state.", "Spin–orbit coupling takes the ground state's density of states at the Fermi level from 0.70 to 1.00 per eV per atom. So large a change may come from a sharp peak, and is then unreliable."]}, "run_times": {"this_property": ["r²SCAN single point with electric field gradients (8 atoms, 1,820 k-points, spin-polarised): 2.7 min on 16 vCPUs (Intel Xeon).", "r²SCAN single point with electric field gradients on a coarser k-mesh as a check (8 atoms, 840 k-points, spin-polarised): 54 s on 16 vCPUs (Intel Xeon).", "r²SCAN single point (8 atoms, 504 k-points, spin-polarised): 62 s on 16 vCPUs (AMD EPYC).", "Together these used 74 vCPU-minutes."]}}